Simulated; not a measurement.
{"formula": "Gd3Al2", "space_group": "P4_2/mnm", "property": "magnetic moments under pressure", "method": {"name": "r²SCAN, from cells of slightly less and more volume with the shape and atoms relaxed, at 0 K", "program": "dft", "known_error": "In our tests of r²SCAN on three strongly magnetic metals, the net moment's fall with pressure was within 12% of the measured one in two of them, but three times too small in YFe₂, and in 29 crystals whose d ln m/d ln V was 1 or more, another meta-GGA found no magnetic order in half, and typically differed by a factor of two in the rest."}, "notes": ["The remaining notes are on the crystal's structure and ground state.", "r²SCAN can choose the wrong magnetic order in a metal."], "caution": "The crystal's structure or ground state is in some doubt; see the notes after the results.", "structure": {"cell": {"a": 8.37, "c": 7.574}, "sites": [["Gd", "4d", 0, 0.5, 0.25], ["Gd", "4f", 0.1493, 0.1493, 0], ["Gd", "4g", 0.2887, 0.7113, 0], ["Al", "8j", 0.3842, 0.3842, 0.1872]], "relaxed_in": "r²SCAN", "starting_structure": "a calculated one from the Open Quantum Materials Database"}, "values": {"log_moment_slope_with_log_volume": 0.01, "hydrostatic_bulk_modulus_GPa": 59.0}, "ground_state": {"method": "r²SCAN", "program": "dft", "energy_above_hull_meV_per_atom": 0, "magnetic_order": "ferromagnetic"}, "notes_on_the_results": {"notes": ["With 2% less and more volume (steps of 0.02 in ln V), and the shape and atoms relaxed, in the same magnetic order, the pressure changes by +1.22 and −1.14 GPa, which is a bulk modulus of 59.0 GPa. Each 1% of volume changes a by 0.34% and c by 0.31%.", "The integral of the spin density's size, which is 5.01 μB per atom, changes by −0.03% when squeezed and by +0.03% when stretched, so d ln m/d ln V is 0.01. The net moment changes by +0.004 and −0.005 μB per formula unit.", "The remaining notes are on the crystal's structure and ground state.", "Learned potentials relaxed some other structures of this formula and put them higher, and DFT didn't calculate them, so one may still be lower."]}, "run_times": {"this_property": ["r²SCAN relaxation in a fixed cell, 5 runs (20 atoms, 180 k-points, spin-polarised, 2 steps): 47 to 78 s each on 16 vCPUs (AMD EPYC), summing to 4.9 min."]}}